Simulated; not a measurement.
{"formula": "TiV2Se4S2", "space_group": "P3m1", "property": "relaxed structure and formation energy", "method": {"name": "r²SCAN+rVV10", "program": "dft", "known_error": "On layered crystals in our tests, it missed measured formation enthalpies by 0.08 eV per atom and volumes by 1.9% on average. Its competing phases and elements may have used any of our builds. Put on one zero, their energies agreed within 0.13 meV per atom in nine of ten, but about one magnetic run in fifty ended in another state."}, "notes": ["The hull is built from a list of measured and predicted phases of these elements, in the same method. Most of those were relaxed by a learned potential and then loosely by DFT, which in a few left the potential's cell as it was.", "In our tests the cohesive energies of 22 transition metals missed by 0.4 eV per atom on average, and a compound carries its elements' errors in proportion.", "A label such as V1 counts that element's sites, in the structure's order.", "Our list of phases has no other structure of this formula, so none was compared.", "r²SCAN+rVV10 can give a metal moments that are too large, or that the real one lacks, and can choose the wrong order."], "caution": "Some of these results are doubtful; see the notes after them.", "values": {"formation_energy_eV_per_atom": -1.009, "energy_above_hull_meV_per_atom": 84, "cohesive_energy_eV_per_atom": 4.54, "band_gap_eV": 0.0, "states_at_fermi_level_per_eV_per_atom": 0.14, "unenhanced_sommerfeld_coefficient_mJ_per_K2_per_mol_of_atoms": 0.34, "density_g_per_cm3": 4.71, "volume_Å3_per_atom": 20.73, "magnetic_order": "ferromagnetic", "kind_of_order_is_decided_in_this_method": false, "net_moment_μB_per_formula_unit": 1.95, "dimensions_of_bonding": 2, "is_polar": true, "nearest_neighbours_Å": {"Ti–S": 2.44, "V–Se": 2.49}, "neighbours": {"Ti": "6 S at 2.44 Å and 6 Ti at 3.33 Å [TiS₆ trigonal prism]", "V1 and V2": "6 Se at 2.49 Å and 6 V at 3.33 Å [VSe₆ trigonal prism]", "Se1, Se2, Se3 and Se4": "3 V at 2.49 Å", "S1 and S2": "3 Ti at 2.44 Å"}, "lowest_mixture_of_other_formulas": [{"formula": "V3S4", "space_group": "C2/m", "share_of_atoms": 0.389, "formation_energy_eV_per_atom": -1.323, "structure_is_from": "the Materials Project"}, {"formula": "TiSe2", "space_group": "P-3m1", "share_of_atoms": 0.333, "formation_energy_eV_per_atom": -1.304, "structure_is_from": "the Materials Project"}, {"formula": "V2Se9", "space_group": "C2/c", "share_of_atoms": 0.253, "formation_energy_eV_per_atom": -0.471, "structure_is_from": "the Materials Project"}, {"formula": "V5Se8", "space_group": "C2/m", "share_of_atoms": 0.025, "formation_energy_eV_per_atom": -0.987, "structure_is_from": "the Materials Project"}], "energy_above_that_mixture_meV_per_atom": 84}, "structure": {"cell": {"a": 3.333, "c": 19.4}, "sites": [["Ti", "1a", 0, 0, 0], ["V", "1a", 0, 0, 0.3478], ["V", "1b", "1/3", "2/3", 0.6776], ["Se", "1a", 0, 0, 0.5962], ["Se", "1a", 0, 0, 0.7592], ["Se", "1b", "1/3", "2/3", 0.2663], ["Se", "1b", "1/3", "2/3", 0.4293], ["S", "1b", "1/3", "2/3", 0.077], ["S", "1b", "1/3", "2/3", 0.9226]], "relaxed_in": "r²SCAN+rVV10", "before_relaxation": {"source": "a calculated one from the Alexandria database", "space_group": "P3m1", "cell": {"a": 3.341, "c": 20.887}, "sites": [["Ti", "1a", 0, 0, 0], ["V", "1a", 0, 0, 0.3464], ["V", "1b", "1/3", "2/3", 0.6777], ["Se", "1a", 0, 0, 0.601], ["Se", "1a", 0, 0, 0.7543], ["Se", "1b", "1/3", "2/3", 0.2697], ["Se", "1b", "1/3", "2/3", 0.423], ["S", "1b", "1/3", "2/3", 0.0722], ["S", "1b", "1/3", "2/3", 0.9277]]}}, "notes_on_the_results": {"notes": ["DFT reaches this structure both by itself and after a learned potential has taken the relaxation's first steps. No distortion of lower symmetry was looked for, except any that an order of spins or orbitals brings, so the crystal may be unstable against one.", "The states at the Fermi level are averaged over about 0.1 eV. Its bands overlap so little that this average may be what gives it most of them, so they and the Sommerfeld coefficient are only rough.", "Through its 6 S, Ti shares edges with 6 Ti. Through its 6 Se, each V shares edges with 6 V.", "The strongest bonds, judged by their lengths, form layers, and the shortest contact between those is Se–S at 3.67 Å.", "The formation energy is relative to ω-Ti (lower in r²SCAN+rVV10 than its usual form), bcc V, trigonal Se and orthorhombic S₈.", "The magnetic order is undecided, since the lowest states are too close to rank with confidence.", "It has no gap, as the valence and conduction bands overlap, by at least 0.10 eV.", "Its bands, in r²SCAN+rVV10, touch or overlap only slightly, and that functional can close a real gap."]}, "run_times": {"relaxation_and_ground_state": ["The learned potential PET-OMat, first guess at the structure, which DFT may not use (9 atoms): 12 s on 4 vCPUs (AMD EPYC).", "r²SCAN+rVV10 single point, 3 runs (9 atoms): from 12 s (288 k-points, light settings) to 16 s (98 k-points, spin-polarised) on 4 vCPUs (AMD EPYC), summing to 41 s.", "r²SCAN+rVV10 single point, 18 runs (spin-polarised, light settings): from 8 s (9 atoms, 288 k-points) to 2.1 min (36 atoms, 144 k-points) on 16 vCPUs (AMD EPYC), summing to 12 min.", "r²SCAN+rVV10 relaxation, 9 runs (spin-polarised): from 9 s (9 atoms, 144 k-points, 2 steps) to 40 s (18 atoms, 121 k-points, 6 steps) on 16 vCPUs (AMD EPYC), summing to 3.4 min.", "r²SCAN+rVV10 single point with band energies, 5 runs (9 atoms, 450 k-points, spin-polarised): from 15 s (bands at 27 k-points) to 68 s (bands at 428 k-points) on 16 vCPUs (AMD EPYC), summing to 2.4 min.", "Together these used 4.7 vCPU-hours."]}}